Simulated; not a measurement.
{"formula": "SrVSeO6", "space_group": "P-31c", "property": "Bader charges", "method": {"name": "r²SCAN, with Bader's analysis of the density", "program": "our DFT code", "known_error": "In our tests on over 100 crystals, our DFT code's and VASP's mean charges of an element differed by 0.01 e in the median, and by about 0.3 e at most, in perchlorates, where our DFT code's match a calculation with all the electrons."}, "notes": ["A Bader charge is not an oxidation state: in a salt it's usually smaller, and in an alloy it also counts how the atoms share the space.", "Our own script averages the atoms' charges, and gives any maximum of the density on a bond between two like atoms of a non-metal or metalloid to those atoms.", "The remaining notes are on the crystal's structure and ground state.", "r²SCAN can choose the wrong magnetic order, or give one to a crystal that really has none."], "caution": "The crystal's structure or ground state is in some doubt; see the notes after the results.", "structure": {"cell": {"a": 4.994, "c": 10.672}, "sites": [["Sr", "2b", 0, 0, 0], ["V", "2c", "1/3", "2/3", 0.25], ["Se", "2d", "2/3", "1/3", 0.25], ["O", "12i", 0.0154, 0.3994, 0.6518]], "relaxed_in": "r²SCAN", "starting_structure": "a calculated one from the Alexandria database"}, "values": {"mean_charges_e": {"Sr": 1.72, "V": 2.2, "Se": 2.85, "O": -1.13}, "mean_basin_volumes_Å3": {"Sr": 17.5, "V": 6.8, "Se": 6.5, "O": 14.1}}, "ground_state": {"method": "r²SCAN", "program": "our DFT code", "energy_above_hull_meV_per_atom": 147, "magnetic_order": "antiferromagnetic"}, "notes_on_the_results": {"notes": ["The remaining notes are on the crystal's structure and ground state.", "Without a U, the gap in r²SCAN of a compound with moments on an open d shell can be several times too narrow."]}, "run_times": {"this_property": ["Our DFT code, r²SCAN single point with Bader charges (36 atoms, 128 k-points, spin-polarised): 69 s on 16 vCPUs (AMD EPYC)."]}}